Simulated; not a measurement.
{"formula": "ErAu3Al7", "space_group": "R-3c", "property": "electric field gradients and quadrupole couplings", "method": {"name": "r²SCAN", "program": "our DFT code", "known_error": "These runs use's own PAW data, which differ from the ground state's."}, "notes": ["The gradients are for atoms at rest. Vzz is the tensor's principal value of largest size. A coupling is the size of eQVzz/h, for the isotope's tabulated quadrupole moment Q (Stone, IAEA, INDC(NDS)-0833, 2021). A site's number counts its element's sites in the structure's order.", "Spin–orbit coupling is left out, which can move the gradients at and beside Au. In our tests it moved some heavy elements' by next to nothing, and Bi's in Bi₂Se₃ by over half.", "In our tests on five metals of lanthanides with 4f in the core, each relaxed in both codes, our DFT code's and VASP's gradients at atoms other than the lanthanide and Pt differed by up to a quarter, and small ones and their asymmetries by more.", "Any hyperfine field from the 4f moments of Er is left out.", "The remaining notes are on the crystal's structure and ground state.", "Er is calculated as trivalent, with its 4f electrons held in the core, so their moment and levels are left out. Its PAW file is pslibrary's, regenerated with an added f projector that was set by agreement with VASP.", "The ground state's values with spin–orbit coupling are our DFT code's without it, plus the changes that VASP finds in r²SCAN, since our DFT code can't add it with our PAW files that hold 4f electrons in the core."], "caution": "Some of these results are doubtful; see the notes after them.", "structure": {"cell": {"a": 8.032, "c": 20.919}, "sites": [["Er", "6b", 0, 0, 0], ["Au", "18e", 0.3258, 0, 0.25], ["Al", "6a", 0, 0, 0.25], ["Al", "36f", 0.0101, 0.2053, 0.1371]], "relaxed_in": "r²SCAN", "starting_structure": "a measured one from the Crystallography Open Database"}, "values": {"sites": {"Er": {"Vzz_1e21_V_per_m2": null}, "Au": {"Vzz_1e21_V_per_m2": -6.0, "asymmetry": 0.84, "Vzz_axis": "along c", "isotope": "197Au", "quadrupole_coupling_size_MHz": 79.4, "highest_NQR_line_MHz": 44.1}, "Al1": {"Vzz_1e21_V_per_m2": -0.66, "asymmetry": 0.0, "isotope": "27Al", "quadrupole_coupling_size_MHz": 2.35, "highest_NQR_line_MHz": 0.705}, "Al2": {"Vzz_1e21_V_per_m2": 2.25, "asymmetry": 0.5, "isotope": "27Al", "quadrupole_coupling_size_MHz": 7.98, "highest_NQR_line_MHz": 2.29}}}, "ground_state": {"method": "r²SCAN", "program": "our DFT code", "energy_above_hull_meV_per_atom": 0, "magnetic_order_without_4f_moments": "none"}, "notes_on_the_results": {"notes": ["In 10²¹ V/m², Vzz comes out as +3.47 (asymmetry 0.00) at Er. That isn't given as a value, since the 4f electrons are frozen as a round shell, which leaves out their own gradient.", "At Au, a coarser mesh of k-points changes the gradient by 8%.", "By Löwdin's projections in our DFT code, Au's d orbitals hold 9.48 electrons, and dxy + dx²−y² − (dxz + dyz)/2 − dz² is +0.01, with z along the axis of Vzz. These counts move charge from anions to cations, so they compare only between sites with like neighbours, and to about 0.03 electron. A positive imbalance makes Vzz more positive, but uneven p orbitals, which aren't counted, often outweigh it.", "The gradient at Au is less sure than the known error says. Those of linear gold(I) were 11 to 38% too small, and those of square-planar gold(III) up to 1.9 mm/s off, most of all where the measured one is near zero.", "At Al1 and Al2, a coarser mesh of k-points may change the gradient by up to a quarter, or by 0.04 × 10²¹ V/m² where it is small.", "Where the asymmetry is near 1, Vzz's sign and axis say little."]}, "run_times": {"this_property": ["Our DFT code, r²SCAN single point with electric field gradients (22 atoms, 8×8×8 k-mesh): 60 s on 4 vCPUs (Intel Xeon).", "Our DFT code, r²SCAN single point with electric field gradients on a coarser k-mesh as a check (22 atoms, 6×6×6 k-mesh): 37 s on 4 vCPUs (Intel Xeon).", "Our DFT code, r²SCAN single point (22 atoms, 6×6×6 k-mesh): 17 s on 16 vCPUs (AMD EPYC).", "Together these used 11 vCPU-minutes."]}}